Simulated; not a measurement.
{"material": "ScNi4As2", "space_group": "P4_2/mnm (136)", "method": "Plane-wave PAW DFT in our DFT code, on a perfect, fully ordered crystal, which may really be disordered, or stable only at another pressure or temperature. The main method, r²SCAN, relaxed it at 0 K within its space group, and searched its primitive cell for a lower electronic or magnetic state. Its Fermi surface is in r²SCAN, PBEsol, LAK (the meta-GGA of Lebeda, Aschebrock and Kümmel), HSE06 and r²SCAN with spin–orbit coupling, all from that structure and any moments, with no further search. Spin–orbit coupling is left out unless it's named. The interpolated bands were cut into sheets at a row of energies, for a thermal mean at 295 K, and Chambers's formula was summed over the electrons' semiclassical orbits on them, without magnetic breakdown. Except in any section on phonons, the scattering isn't calculated. Every state is assumed to have either the same mean free path λ or the same relaxation time, whose size then cancels from the weak-field Hall coefficient. In r²SCAN, PBEsol, LAK, HSE06 and r²SCAN with spin–orbit coupling the sheets are the program's coarser ones, since the run with the usual ones failed. The Hall tensors for assumed scattering in r²SCAN, PBEsol, LAK, HSE06 and r²SCAN with spin–orbit coupling, at 295 K, and any bands' parts of them, come instead from further runs, in which our own code summed the weak-field limit of Chambers's formula over the sheets' triangles, with no orbits. Those sheets were cut at the usual accuracy.", "definitions": "The Hall tensor R is that of E = (R B) × J, and is negative for electrons. Its mean is a third of its trace. The Hall density is 1/|eR|, from that mean, and counts the carriers only for a single round pocket. ρλ is the resistivity times an equal path, and its mean is that of the mean conductivity. The Hall mobility is the size of the mean R over the mean resistivity, so in an anisotropic metal it mixes directions. It's left out where the anisotropy is extreme, or puts it above the mobility for every choice of axes. The ballistic conductance is per area of the named plane. x lies along a, y in the plane of a and b, and z at right angles to both.", "tests": "Our tests, as shares of a Hall tensor's largest component (or of 0.5e-10 m³/C, if that is more), for assumed scattering: in the main method, finer meshes and sheets moved about 4,000 metals' tensors at 0 K by a median 0.3%, about one in 100 by over 10%, and the worst by 56%. Our own sum over the triangles stands in for the orbits where the usual sheets failed, where ρλ differs over tenfold between directions, or where the tensors at 0 and 295 K lie very far apart. In PBEsol, VASP with BoltzTraP2 repeated 131 cells of up to 8 atoms within a median 2.5% for equal paths and 5% for equal times, though a tenth were over about 20% off, and the worst 73%. The finer settings moved the mean transverse magnetoresistance at 100 T nm by a median 0.3% of itself and up to 20%, where it's over 0.001%. HSE06's k-mesh is twice as coarse as the others', and neither it nor the phonons' meshes were tested.", "lab_check": "Our Hall coefficients missed their lab check, which was fixed beforehand for equal paths. In 15 nonmagnetic compounds at room temperature, two of them silicides and none an aluminide, the main method's differed from the measured ones by a median 59%, with one sign wrong, and 5 of 14 elements' signs were wrong too. For equal times the compounds' differed by 57%, with no sign wrong. With the phonons' own scattering they differed by 39%, with no sign wrong, in the 14 that gave a value. Most of the measurements are of films or were read off figures, and three doubtful ones were left out. Other studies of three of our worst misses, which we looked for only afterwards, differ from those used by up to tenfold and lie nearer to ours, so these figures may overstate our errors up to twofold.", "series": ["Crystals in P4_2/mnm with 4 As, 8 Ni and 2 X in the primitive cell: Hall coefficients"], "doubts": ["Some of these results are doubtful; see the notes after them."], "with_the_phonons'_scattering": "Its phonons weren't calculated, so its stability is unchecked too.", "Hall_coefficient_at_295_K_for_assumed_scattering_1e-10_m3_C": {"r²SCAN": {"equal_mean_free_paths": {"field along a": -2.79, "field along c": -2.07, "mean": -2.56}, "equal_relaxation_times": {"field along a": 0.527, "field along c": 4.44, "mean": 1.83}}, "PBEsol": {"equal_mean_free_paths": {"field along a": -2.4, "field along c": -0.684, "mean": -1.83}, "equal_relaxation_times": {"field along a": 0.887, "field along c": 4.96, "mean": 2.25}}, "LAK": {"equal_mean_free_paths": {"field along a": -2.89, "field along c": -1.74, "mean": -2.51}, "equal_relaxation_times": {"field along a": 0.425, "field along c": 4.91, "mean": 1.92}}, "HSE06": {"equal_mean_free_paths": {"field along a": -2.84, "field along c": -3.33, "mean": -3.01}, "equal_relaxation_times": {"field along a": 0.304, "field along c": 3.77, "mean": 1.46}}, "r²SCAN with spin–orbit coupling": {"equal_mean_free_paths": {"field along a": -2.82, "field along c": -2.44, "mean": -2.69}, "equal_relaxation_times": {"field along a": 1.02, "field along c": 5.14, "mean": 2.39}}}, "its_mean_for_equal_paths": {"sign": "All 5 methods with a value have it negative, though they share that assumption.", "range_across_methods_1e-10_m3_C": 1.18, "as_percent_of_their_mean_size": 47.0, "equal_times_give_the_opposite_sign_in": ["r²SCAN", "PBEsol", "LAK", "HSE06", "r²SCAN with spin–orbit coupling"]}, "by_band_in_r²SCAN_for_equal_paths": {"about": "The bands near the Fermi level, upwards in energy, but for those with next to no part. Two that a screw axis sticks together on a face of the zone count as one.", "bands": [{"percent_of_the_conductivity": 26.7, "part_of_the_mean_Hall_coefficient_1e-10_m3_C": 0.914}, {"percent_of_the_conductivity": 43.2, "part_of_the_mean_Hall_coefficient_1e-10_m3_C": 2.28}, {"percent_of_the_conductivity": 30.1, "part_of_the_mean_Hall_coefficient_1e-10_m3_C": -5.75}]}, "magnetoresistance": {"about": "The rise of the resistivity in a field, in % and to no finer than 0.001, for equal paths. It depends only on the field times the path. A mean is over fields and currents along x, y and z. These values have no lab check.", "transverse_mean": {"r²SCAN": {"100 T nm": 2.9, "1000 T nm": 54.0}, "PBEsol": {"100 T nm": 3.1, "1000 T nm": 56.0}, "LAK": {"100 T nm": 3.0, "1000 T nm": 55.0}, "HSE06": {"100 T nm": 2.7, "1000 T nm": 57.0}, "r²SCAN with spin–orbit coupling": {"100 T nm": 3.5, "1000 T nm": 62.0}}, "longitudinal_mean": {"r²SCAN": {"100 T nm": 1.5, "1000 T nm": 19.0}, "PBEsol": {"100 T nm": 1.7, "1000 T nm": 21.0}, "LAK": {"100 T nm": 1.5, "1000 T nm": 19.0}, "HSE06": {"100 T nm": 1.1, "1000 T nm": 20.0}, "r²SCAN with spin–orbit coupling": {"100 T nm": 1.3, "1000 T nm": 16.0}}, "in_r²SCAN_at_100_T_nm": {"field along x": {"current along x": 1.8, "current along y": 4.3, "current along z": 1.6}, "field along y": {"current along x": 4.3, "current along y": 1.8, "current along z": 1.6}, "field along z": {"current along x": 2.7, "current along y": 2.7, "current along z": 0.94}}}, "Fermi_surface": {"r²SCAN": {"rho_lambda_1e-16_ohm_m2": {"along a": 24.1, "along c": 10.5, "mean": 16.9}, "mean_speed_1e5_m_s": 3.01, "ballistic_conductance_1e15_S_m2": {"(001)": 0.595, "(100)": 0.339, "(110)": 0.351, "(101)": 0.55, "(111)": 0.523}}, "PBEsol": {"rho_lambda_1e-16_ohm_m2": {"along a": 24.5, "along c": 10.8, "mean": 17.2}, "mean_speed_1e5_m_s": 2.87, "ballistic_conductance_1e15_S_m2": {"(001)": 0.579, "(100)": 0.331, "(110)": 0.342, "(101)": 0.538, "(111)": 0.513}}, "LAK": {"rho_lambda_1e-16_ohm_m2": {"along a": 23.8, "along c": 10.7, "mean": 16.9}, "mean_speed_1e5_m_s": 3.0, "ballistic_conductance_1e15_S_m2": {"(001)": 0.592, "(100)": 0.341, "(110)": 0.359, "(101)": 0.549, "(111)": 0.521}}, "HSE06": {"rho_lambda_1e-16_ohm_m2": {"along a": 20.0, "along c": 10.3, "mean": 15.2}, "mean_speed_1e5_m_s": 4.05, "ballistic_conductance_1e15_S_m2": {"(001)": 0.635, "(100)": 0.396, "(110)": 0.429, "(101)": 0.591, "(111)": 0.559}}, "r²SCAN with spin–orbit coupling": {"rho_lambda_1e-16_ohm_m2": {"along a": 25.5, "along c": 10.6, "mean": 17.4}, "mean_speed_1e5_m_s": 2.95, "ballistic_conductance_1e15_S_m2": {"(001)": 0.583, "(100)": 0.32, "(110)": 0.333, "(101)": 0.54, "(111)": 0.513}}}, "at_0_K": {"Hall_coefficient_1e-10_m3_C": {"r²SCAN": {"equal_mean_free_paths": {"field along a": -5.94, "field along c": -9.52, "mean": -7.13}, "equal_relaxation_times": {"field along a": -0.418, "field along c": 1.9, "mean": 0.354}}}, "largest_change_of_a_component_with_finer_meshes_and_sheets_in_r²SCAN": {"equal_mean_free_paths": {"1e-10_m3_C": 0.018, "percent_of_the_largest_component": 0.2}, "equal_relaxation_times": {"1e-10_m3_C": 0.02, "percent_of_the_largest_component": 1.1}}}, "copper_calculated_likewise": {"Hall_coefficient_at_295_K_1e-10_m3_C": {"with_the_phonons'_scattering": {"r²SCAN": -0.399, "PBEsol": -0.389, "RPBE": -0.477}, "equal_mean_free_paths": {"r²SCAN": -0.357, "PBEsol": -0.358, "LAK": -0.35, "HSE06": -0.375}, "equal_relaxation_times": {"r²SCAN": -0.452, "PBEsol": -0.453, "LAK": -0.444, "HSE06": -0.472}}, "transverse_magnetoresistance_at_100_T_nm_percent": {"r²SCAN": 0.027, "PBEsol": 0.027, "LAK": 0.027, "HSE06": 0.028}}, "structure_in_r²SCAN": {"conventional_cell": {"lengths_A": [7.0489, 7.0489, 3.707], "angles_deg": [90.0, 90.0, 90.0]}, "primitive_vectors_A": [[7.0489, 0.0, 0.0], [0.0, 7.0489, 0.0], [0.0, 0.0, 3.707]], "fractional_sites": [["Sc", 0.0, 0.0, 0.0], ["Sc", 0.5, 0.5, 0.5], ["Ni", 0.1552, 0.5888, 0.0], ["Ni", 0.8448, 0.4112, 0.0], ["Ni", 0.9112, 0.6552, 0.5], ["Ni", 0.0888, 0.3448, 0.5], ["Ni", 0.3448, 0.0888, 0.5], ["Ni", 0.6552, 0.9112, 0.5], ["Ni", 0.5888, 0.1552, 0.0], ["Ni", 0.4112, 0.8448, 0.0], ["As", 0.2826, 0.2826, 0.0], ["As", 0.7174, 0.7174, 0.0], ["As", 0.2174, 0.7826, 0.5], ["As", 0.7826, 0.2174, 0.5]]}, "notes_on_the_results": {"doubts": ["In HSE06 the program warned of a possible lower state, with a gap or unpaired spins, though true metals can get that warning too. None was searched for.", "The mean Hall coefficient's sign depends on the scattering: r²SCAN's for equal paths is the opposite of that for equal times, and so may be wrong.", "In r²SCAN its ρλ differs 2.3-fold between directions, so a polycrystal's Hall coefficient can lie far from this mean."]}, "run_times": ["relaxation of the crystal in our DFT code, with no result as it ran out of memory: 278 s on 32 vCPUs (Intel Xeon).", "r²SCAN relaxation of the crystal, with a search for lower electronic states, in our DFT code (14 atoms): 54 s on one H100.", "r²SCAN Fermi sheets at 295 K, with their orbits in a magnetic field, in our DFT code, in which at least one calculation stopped for want of memory: 147 s on 16 vCPUs (Intel Xeon).", "r²SCAN Fermi sheets at 295 K, with their orbits in a magnetic field, in our DFT code (14 atoms): 33 s on 16 vCPUs (AMD EPYC).", "r²SCAN Fermi sheets at 0 K, with their orbits in a magnetic field, in our DFT code, 2 runs (14 atoms): 53 to 90 s each on 16 vCPUs (AMD EPYC, Intel Xeon).", "PBEsol Fermi sheets at 295 K, with their orbits in a magnetic field, in our DFT code, in which at least one calculation stopped for want of memory: 74 s on 16 vCPUs (AMD EPYC).", "PBEsol Fermi sheets at 295 K, with their orbits in a magnetic field, in our DFT code (14 atoms): 26 s on 16 vCPUs (AMD EPYC).", "LAK Fermi sheets at 295 K, with their orbits in a magnetic field, in our DFT code, in which at least one calculation stopped for want of memory: 94 s on 16 vCPUs (Intel Xeon).", "LAK Fermi sheets at 295 K, with their orbits in a magnetic field, in our DFT code (14 atoms): 44 s on 16 vCPUs (AMD EPYC).", "HSE06 Fermi sheets at 295 K, with their orbits in a magnetic field, in our DFT code, in which at least one calculation stopped for want of memory: 188 s on 16 vCPUs (Intel Xeon).", "HSE06 Fermi sheets at 295 K, with their orbits in a magnetic field, in our DFT code (14 atoms): 141 s on 16 vCPUs (Intel Xeon).", "r²SCAN with spin–orbit coupling Fermi sheets at 295 K, with their orbits in a magnetic field, in our DFT code, in which at least one calculation stopped for want of memory: 853 s on 16 vCPUs (Intel Xeon).", "r²SCAN with spin–orbit coupling Fermi sheets at 295 K, with their orbits in a magnetic field, in our DFT code (14 atoms): 135 s on 16 vCPUs (Intel Xeon).", "r²SCAN Fermi sheets at 295 K, for the sum over their triangles, in our DFT code (14 atoms): 564 s on 16 vCPUs (Intel Xeon).", "PBEsol Fermi sheets at 295 K, for the sum over their triangles, in our DFT code (14 atoms): 424 s on 16 vCPUs (Intel Xeon).", "LAK Fermi sheets at 295 K, for the sum over their triangles, in our DFT code (14 atoms): 371 s on 16 vCPUs (Intel Xeon 6975P-C).", "HSE06 Fermi sheets at 295 K, for the sum over their triangles, in our DFT code (14 atoms): 929 s on 16 vCPUs (Intel Xeon).", "r²SCAN with spin–orbit coupling Fermi sheets at 295 K, for the sum over their triangles, in our DFT code (14 atoms): 1,213 s on 16 vCPUs (Intel Xeon)."]}